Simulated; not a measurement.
{"material": "amorphous SiO₂/largely crystalline HfO₂ with an oxide layer of 75% Ag and 25% Sr", "family": "dipole layers between amorphous silica and largely crystalline hafnia", "design": {"dopant": "Ag", "codopant": "Sr", "share": 25}, "added_cations_1e14_per_cm2": {"Ag": 5.44, "Sr": 1.81}, "method": "Learned potentials made this structure. NEP89 quenched the two films, and PET-MAD relaxed them, and then, with every mass set to 25 u, melted the middle of the stack at 5000 K, held it at 3200 K for 4.5 ps, cooled it to 1400 K in 9 ps and then to 100 K, and relaxed it. r²SCAN at 500 eV (PAW, Γ point, dipole correction) then relaxed it for up to 12 steps, towards 0.12 eV/Å. Atoms tagged 0 stayed where the potentials put them, and those tagged 2 moved as one body. The undoped stacks' and crystalline oxides' values were calculated beforehand in the DFT code, with the same PAW files. A threshold shift is the vacuum step of a blank, which is the same stack with a layer of HfO₂, less this stack's.", "check_against_measurements": "This method missed its check: for six elements, differences between mean shifts were 0.32 V off, where 0.25 was allowed and predicting no change gives 0.44. That supports a large change's direction, and not its size. The other quantities are unchecked. No measured shift was compared for Ag. Measured with Sr alone, in other stacks: the most negative of five caps of unknown dose (Kirsch et al., Applied Physics Letters, 2008), whose shifts were 0.25 to 0.6 V in size (Sivasubramani et al., VLSI Symposium 2007).", "limits": "There is no silicon channel, gate metal or fixed charge, and the layer was put at the interface by hand. The potentials have no explicit long-range electrostatics. PET-MAD's energies favour large dipoles more than r²SCAN's do, so it probably exaggerates differences between layers. The slab's free faces can set its gap. The melt's height is fixed by an assumed volume for each oxide, which the added thickness mostly repeats.", "note": "This is one small glass. Its step scatters from glass to glass by 0.6 to 1.2 V, depending on the layer, so only the mean of many is a prediction. A state's shares are as the DFT code divides it among the atoms, and another division would give other shares.", "zero_of_the_shifts": "The blank only adds HfO₂ to HfO₂, which should shift nothing, yet its vacuum step lies 0.26 ± 0.05 V from that of the stack with no layer, for an unknown cause. So the zero of these shifts is unsure by about that much, and those from the blank were mostly more negative than the measured ones.", "threshold_shift_of_all_cells_V": {"mean": -1.051, "standard_error": 0.075, "cells": 123, "mean_from_the_stack_with_no_layer": -0.787}, "r2SCAN": {"vacuum_step_hafnia_less_silica_eV": -0.286, "slab_gap_eV": 2.436, "highest_filled_state_shares": {"O": 0.45, "Si": 0.03, "Hf": 0.0, "Ag": 0.52, "Sr": 0.01}, "lowest_empty_state_shares": {"O": 0.38, "Si": 0.04, "Hf": 0.01, "Ag": 0.57, "Sr": 0.0}, "threshold_shift_V": -1.239, "largest_force_left_eV_per_angstrom": 0.118, "dopants": {"Ag": {"effective_coordination_number": 2.89, "oxygen_bond_angstrom": 2.314, "share_of_its_oxygens_on_Si": 0.67, "share_of_its_oxygens_on_Hf": 0.6}, "Sr": {"effective_coordination_number": 5.81, "oxygen_bond_angstrom": 2.484, "share_of_its_oxygens_on_Si": 0.25, "share_of_its_oxygens_on_Hf": 0.92}}, "Si_O_Si_bridges": 40, "oxygens_on_one_Si": 16, "O_O_bonds": 0}, "structure_from_the_learned_potentials": {"cell_angstrom": [10.5, 10.5, 29.0], "elements": "O Si Si O O O Si O O O O Si O Si Si O Si Si O O O Si Si O O O O O O O O O Si O O O Si Si O O O Si O O O O Si O Si O Si O O O O Si O O Si Si O O Si Si O O Si O Si O O O Hf O O Hf O O Hf O O O Hf Hf Hf O O Hf O O Hf O O Hf O O O Hf O O O O O O Hf Hf O O O O O O O O O O O Hf Hf O O O O O O Hf Hf O O Hf O O Hf Hf Hf O O O O Hf O Hf Hf Hf O O Ag Sr Ag Ag O Ag Ag Ag Sr O O", "tags": "1101111001111010111110111011011110010100000000110000011001111100100100001221221122211221221112221111111221112112122212211121221222112222211112211111111111111", "positions_angstrom": [[1.666, 2.409, 9.53], [2.075, 8.688, 9.562], [0.545, 3.571, 9.03], [0.432, 2.261, 12.733], [10.238, 4.285, 10.232], [8.384, 2.216, 12.966], [5.715, 4.979, 14.894], [4.433, 6.752, 5.443], [5.133, 9.379, 5.939], [8.502, 9.456, 10.515], [4.834, 5.439, 9.701], [8.711, 4.884, 10.613], [9.582, 10.406, 12.73], [8.955, 9.348, 7.08], [5.606, 9.824, 12.476], [5.259, 4.156, 5.499], [1.579, 1.408, 15.805], [8.659, 9.182, 12.113], [2.344, 0.986, 17.18], [2.47, 1.041, 11.646], [5.988, 4.487, 16.41], [8.358, 6.497, 8.333], [1.998, 1.969, 12.879], [4.355, 5.799, 14.678], [4.342, 1.742, 9.85], [4.256, 7.725, 7.88], [8.804, 6.372, 9.89], [8.672, 4.87, 12.19], [6.817, 6.023, 8.257], [5.326, 0.676, 13.384], [2.41, 1.192, 14.317], [7.151, 9.385, 12.74], [5.625, 0.694, 9.628], [9.848, 2.943, 8.056], [9.446, 10.3, 8.294], [4.611, 8.676, 12.977], [4.066, 5.213, 5.877], [2.769, 1.257, 10.043], [5.896, 3.523, 7.909], [5.955, 1.586, 5.984], [10.474, 4.151, 5.766], [6.244, 3.152, 6.363], [1.408, 8.662, 8.116], [2.59, 8.597, 5.876], [10.284, 9.016, 6.154], [8.441, 7.936, 7.653], [5.75, 5.05, 17.904], [9.571, 1.376, 10.591], [6.064, 0.06, 6.597], [7.864, 3.404, 6.177], [1.165, 8.214, 6.583], [2.559, 4.74, 5.429], [1.379, 4.453, 7.932], [7.228, 1.09, 9.58], [9.24, 7.802, 12.569], [1.242, 4.994, 6.381], [0.971, 6.608, 6.412], [2.792, 7.092, 9.67], [9.602, 1.444, 12.235], [8.69, 0.33, 9.676], [5.458, 10.15, 10.865], [7.321, 4.222, 10.008], [9.262, 3.897, 6.841], [3.867, 6.323, 8.67], [2.757, 10.217, 9.479], [5.434, 0.229, 8.097], [4.122, 8.143, 6.282], [1.13, 8.699, 10.848], [6.134, 4.733, 8.97], [9.126, 5.378, 7.483], [7.634, 10.082, 6.44], [3.843, 5.244, 7.476], [0.371, 7.225, 17.729], [5.649, 7.783, 21.754], [5.648, 0.006, 21.56], [8.256, 3.997, 13.962], [9.148, 7.782, 21.752], [7.4, 5.296, 23.515], [8.854, 5.284, 19.411], [0.095, 8.12, 16.006], [9.151, 0.006, 21.561], [0.398, 2.856, 23.565], [9.148, 4.004, 23.142], [10.184, 4.197, 16.63], [4.425, 2.242, 14.223], [3.898, 5.297, 23.516], [9.147, 2.532, 21.752], [9.096, 10.483, 19.526], [3.898, 8.105, 23.567], [7.398, 2.855, 23.571], [9.632, 9.861, 16.47], [0.25, 0.927, 19.936], [7.473, 6.646, 19.955], [9.15, 9.253, 23.144], [0.399, 8.105, 23.567], [0.399, 0.047, 23.518], [8.033, 9.394, 15.594], [2.402, 5.464, 19.256], [2.276, 7.461, 18.222], [1.081, 2.945, 15.896], [4.287, 4.516, 18.359], [7.528, 1.431, 19.868], [9.386, 3.528, 18.456], [0.398, 5.297, 23.516], [2.149, 4.003, 23.142], [5.734, 7.749, 19.45], [6.983, 4.334, 18.718], [3.951, 2.675, 16.026], [7.398, 0.046, 23.518], [3.933, 1.34, 19.775], [10.121, 9.063, 18.43], [9.15, 5.256, 21.558], [4.0, 6.645, 19.986], [2.149, 0.005, 21.561], [5.649, 5.257, 21.559], [5.649, 2.532, 21.755], [8.351, 3.088, 15.965], [5.649, 4.003, 23.142], [7.398, 6.668, 22.042], [2.148, 3.523, 18.975], [5.758, 1.74, 17.872], [0.324, 6.204, 19.746], [2.149, 2.531, 21.753], [8.756, 0.808, 17.676], [3.899, 2.856, 23.568], [3.898, 1.416, 22.044], [7.664, 2.511, 17.799], [7.399, 8.104, 23.569], [2.148, 5.256, 21.559], [2.149, 9.252, 23.143], [1.239, 5.357, 17.279], [7.145, 9.329, 19.45], [0.398, 6.667, 22.041], [5.65, 9.253, 23.144], [0.397, 1.417, 22.042], [2.148, 7.783, 21.751], [3.898, 0.047, 23.519], [4.62, 9.299, 18.869], [9.777, 4.946, 14.808], [3.569, 2.502, 18.083], [0.286, 0.539, 15.464], [7.398, 1.417, 22.044], [3.898, 6.668, 22.041], [5.737, 0.372, 19.399], [5.922, 3.563, 14.027], [7.06, 5.659, 14.349], [2.616, 8.857, 12.35], [8.681, 7.263, 14.753], [4.198, 6.51, 12.405], [3.57, 7.02, 16.483], [9.197, 5.99, 17.531], [2.46, 4.725, 15.238], [7.517, 0.768, 14.624], [0.379, 6.694, 11.505], [2.188, 9.903, 19.21], [5.783, 6.66, 17.79], [3.052, 3.191, 13.034]]}, "structure_after_r2SCAN": {"cell_angstrom": [10.5, 10.5, 29.0], "elements": "O Si Si O O O Si O O O O Si O Si Si O Si Si O O O Si Si O O O O O O O O O Si O O O Si Si O O O Si O O O O Si O Si O Si O O O O Si O O Si Si O O Si Si O O Si O Si O O O Hf O O Hf O O Hf O O O Hf Hf Hf O O Hf O O Hf O O Hf O O O Hf O O O O O O Hf Hf O O O O O O O O O O O Hf Hf O O O O O O Hf Hf O O Hf O O Hf Hf Hf O O O O Hf O Hf Hf Hf O O Ag Sr Ag Ag O Ag Ag Ag Sr O O", "tags": "1101111001111010111110111011011110010100000000110000011001111100100100001221221122211221221112221111111221112112122212211121221222112222211112211111111111111", "positions_angstrom": [[1.671, 2.407, 9.514], [2.065, 8.684, 9.565], [0.545, 3.571, 9.03], [0.436, 2.257, 12.701], [10.248, 4.297, 10.217], [8.38, 2.212, 12.938], [5.73, 5.058, 14.724], [4.433, 6.752, 5.443], [5.133, 9.379, 5.939], [8.477, 9.463, 10.5], [4.833, 5.444, 9.704], [8.731, 4.901, 10.596], [9.579, 10.398, 12.706], [8.955, 9.348, 7.08], [5.6, 9.835, 12.464], [5.259, 4.156, 5.499], [1.612, 1.456, 15.742], [8.642, 9.183, 12.095], [2.407, 1.03, 17.095], [2.475, 1.032, 11.62], [5.989, 4.607, 16.25], [8.358, 6.497, 8.333], [2.006, 1.987, 12.832], [4.387, 5.885, 14.465], [4.344, 1.744, 9.833], [4.256, 7.725, 7.88], [8.818, 6.386, 9.882], [8.726, 4.874, 12.167], [6.817, 6.023, 8.257], [5.342, 0.691, 13.365], [2.442, 1.226, 14.269], [7.14, 9.39, 12.726], [5.627, 0.7, 9.624], [9.848, 2.943, 8.056], [9.446, 10.3, 8.294], [4.607, 8.677, 12.941], [4.066, 5.213, 5.877], [2.77, 1.252, 10.026], [5.896, 3.523, 7.909], [5.955, 1.586, 5.984], [10.474, 4.151, 5.766], [6.244, 3.152, 6.363], [1.408, 8.662, 8.116], [2.59, 8.597, 5.876], [10.284, 9.016, 6.154], [8.441, 7.936, 7.653], [5.793, 5.118, 17.761], [9.571, 1.376, 10.577], [6.064, 0.06, 6.597], [7.864, 3.404, 6.177], [1.165, 8.214, 6.583], [2.559, 4.74, 5.429], [1.379, 4.453, 7.932], [7.227, 1.102, 9.562], [9.206, 7.791, 12.543], [1.242, 4.994, 6.381], [0.971, 6.608, 6.412], [2.794, 7.091, 9.666], [9.601, 1.438, 12.221], [8.685, 0.334, 9.668], [5.457, 10.156, 10.854], [7.324, 4.24, 10.011], [9.262, 3.897, 6.841], [3.867, 6.323, 8.67], [2.758, 10.21, 9.467], [5.434, 0.229, 8.097], [4.122, 8.143, 6.282], [1.105, 8.689, 10.84], [6.134, 4.733, 8.97], [9.126, 5.378, 7.483], [7.634, 10.082, 6.44], [3.843, 5.244, 7.476], [0.442, 7.274, 17.643], [5.708, 7.829, 21.658], [5.707, 0.052, 21.464], [8.265, 4.003, 13.924], [9.207, 7.829, 21.656], [7.459, 5.343, 23.419], [8.913, 5.344, 19.322], [0.176, 8.169, 15.916], [9.21, 0.052, 21.464], [0.457, 2.902, 23.469], [9.208, 4.05, 23.046], [10.222, 4.231, 16.562], [4.439, 2.295, 14.131], [3.957, 5.343, 23.419], [9.206, 2.578, 21.656], [9.161, 10.519, 19.435], [3.957, 8.151, 23.471], [7.457, 2.901, 23.474], [9.69, 9.891, 16.395], [0.31, 0.964, 19.832], [7.526, 6.692, 19.855], [9.209, 9.299, 23.048], [0.458, 8.151, 23.47], [0.458, 0.094, 23.421], [8.071, 9.404, 15.572], [2.47, 5.509, 19.17], [2.342, 7.512, 18.132], [1.137, 2.996, 15.841], [4.342, 4.571, 18.23], [7.586, 1.486, 19.768], [9.438, 3.583, 18.392], [0.456, 5.344, 23.419], [2.208, 4.049, 23.045], [5.793, 7.796, 19.36], [7.03, 4.411, 18.564], [4.007, 2.742, 15.934], [7.457, 0.092, 23.421], [3.99, 1.386, 19.688], [10.176, 9.093, 18.347], [9.209, 5.303, 21.461], [4.069, 6.69, 19.885], [2.208, 0.052, 21.464], [5.708, 5.303, 21.463], [5.708, 2.578, 21.658], [8.369, 3.114, 15.912], [5.708, 4.05, 23.046], [7.457, 6.714, 21.945], [2.224, 3.569, 18.898], [5.812, 1.795, 17.792], [0.376, 6.265, 19.656], [2.208, 2.578, 21.656], [8.829, 0.848, 17.59], [3.958, 2.902, 23.472], [3.957, 1.463, 21.947], [7.728, 2.542, 17.764], [7.458, 8.151, 23.473], [2.207, 5.303, 21.462], [2.208, 9.299, 23.046], [1.295, 5.386, 17.206], [7.205, 9.381, 19.373], [0.457, 6.713, 21.945], [5.708, 9.3, 23.048], [0.456, 1.463, 21.946], [2.207, 7.83, 21.654], [3.958, 0.093, 23.422], [4.679, 9.347, 18.76], [9.792, 4.958, 14.746], [3.629, 2.548, 18.0], [0.309, 0.606, 15.391], [7.457, 1.464, 21.947], [3.957, 6.714, 21.945], [5.789, 0.41, 19.307], [5.929, 3.614, 13.905], [7.092, 5.706, 14.192], [2.611, 8.786, 12.324], [8.718, 7.258, 14.757], [4.364, 6.522, 12.19], [3.706, 7.218, 16.39], [9.267, 6.041, 17.435], [2.608, 4.84, 15.365], [7.483, 0.775, 14.64], [0.439, 6.692, 11.696], [2.245, 9.947, 19.13], [5.83, 6.733, 17.683], [3.057, 3.214, 12.943]]}, "run_times": ["melt and quench of 2 cells with the learned potential PET-MAD, 64 runs (157 atoms): 2,708 to 5,599 s each on 4 vCPUs (AMD EPYC, Intel Xeon).", "r²SCAN relaxation, 125 runs (157 atoms): 108 to 845 s each on 16 vCPUs (AMD EPYC, Intel Xeon).", "HSE06 single point, 4 runs (157 atoms): 424 to 968 s each on 16 vCPUs (AMD EPYC, Intel Xeon)."]}